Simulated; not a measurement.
{"formula": "RbLiZnS2", "space_group": "I-4m2", "property": "Bader charges", "method": {"name": "r²SCAN, with Bader's analysis of the density", "program": "our DFT code", "known_error": "In our tests on over 100 crystals, our DFT code's and VASP's mean charges of an element differed by 0.01 e in the median, and by about 0.3 e at most, in perchlorates, where our DFT code's match a calculation with all the electrons."}, "notes": ["A Bader charge is not an oxidation state: in a salt it's usually smaller, and in an alloy it also counts how the atoms share the space.", "Our own script averages the atoms' charges, and gives any maximum of the density on a bond between two like atoms of a non-metal or metalloid to those atoms.", "The remaining notes are on the crystal's structure and ground state.", "The gap in r²SCAN is typically 20 to 30% too narrow, by our tests."], "structure": {"cell": {"a": 3.985, "c": 13.603}, "sites": [["Rb", "2a", 0, 0, 0], ["Li", "2c", 0, 0.5, 0.25], ["Zn", "2d", 0, 0.5, 0.75], ["S", "4e", 0, 0, 0.3472]], "relaxed_in": "r²SCAN", "starting_structure": "a calculated one from the Materials Project"}, "values": {"mean_charges_e": {"Rb": 0.83, "Li": 0.87, "Zn": 0.86, "S": -1.28}, "mean_basin_volumes_Å3": {"Rb": 27.1, "Li": 3.2, "Zn": 13.7, "S": 32.0}}, "ground_state": {"method": "r²SCAN", "program": "our DFT code", "energy_above_hull_meV_per_atom": 0, "magnetic_order": "none"}, "run_times": {"this_property": ["Our DFT code, r²SCAN single point with Bader charges (5 atoms, 400 k-points): 9 s on 4 vCPUs (Intel Xeon)."]}}